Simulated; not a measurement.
{"formula": "WPt5", "space_group": "Cmmm", "property": "orbital make-up of the electronic states", "method": {"name": "r²SCAN, with Löwdin's projections of the states", "program": "our DFT code", "known_error": "In our tests on 61 crystals, our DFT code and VASP agreed within 0.05 eV on a centre and 1 point on a share nine times in ten, but another choice of orbitals often changes a share by 10 to 60% of itself, and typically moves a centre by 0.1 eV, or by 0.3 for an early metal's d and 0.7 for a metal's p."}, "notes": ["Our DFT code projects the states on free atoms' orbitals, made orthogonal by Löwdin's method, and our own script averages over energy, so counts and shares are approximate.", "A shell's centre is the mean energy of the middle 80% of its filled states, over all its element's atoms, and its marks are the means around their 10% and 90% points. Its count includes its share of the bonds, so a formally empty shell has one too.", "Energies are from the Fermi level, and states are counted down to −12 eV, or −17 for W 5d. A shell may have gaps between its marks, so its centre is a mean and needn't be a level. Weight in a distant band can pull a mark far out, and the centre too.", "Densities of states are of both spins, and are converged to about 5%, except beside narrow peaks and in dips. Those at the Fermi level are averaged over about 0.1 eV, so beside a steep edge they take in its tail.", "The rest of the states lies in shells that aren't named, such as most elements' outer s, or in no orbital, as between the atoms. Most metals' empty p shells aren't projected on, so their neighbours' counts and shares take in part of that weight.", "These states are calculated without spin–orbit coupling, which would split Pt 5d and W 5d."], "structure": {"cell": {"a": 3.917, "b": 11.777, "c": 3.985}, "sites": [["W", "2a", 0, 0, 0], ["Pt", "2c", 0.5, 0, 0.5], ["Pt", "4i", 0, 0.3425, 0], ["Pt", "4j", 0, 0.1629, 0.5]], "relaxed_in": "r²SCAN", "starting_structure": "a calculated one from the Alexandria database"}, "values": {"filled_shells": {"W 5d": {"electrons_per_atom": 4.7, "centre_eV": -4.1, "lower_mark_eV": -7.0, "upper_mark_eV": -0.7}, "Pt 5d": {"electrons_per_atom": 8.9, "centre_eV": -3.88, "lower_mark_eV": -6.6, "upper_mark_eV": -1.1}}, "states_at_the_fermi_level_per_eV_per_atom": 0.83, "mean_states_per_eV_per_atom_in_ranges_from_the_fermi_level": {"−1.5 to 0 eV": 0.77, "−0.3 to 0 eV": 0.94, "0 to 0.3 eV": 0.76, "0 to 1.5 eV": 0.81}, "shares_at_the_fermi_level_percent": {"Pt 5d": 67, "W 5d": 25, "the rest": 8}, "states_at_the_fermi_level_per_eV_per_atom_of_its_element": {"W 5d": 1.23, "Pt 5d": 0.66}}, "ground_state": {"method": "r²SCAN", "program": "our DFT code", "energy_above_hull_meV_per_atom": 47, "magnetic_order": "none"}, "notes_on_the_results": {"notes": ["Within 1.5 eV of the Fermi level the density of states, per eV and atom and averaged over about 0.1 eV, is highest (1.10) at +1.10 eV. Within 1.5 eV of the Fermi level it is lowest (0.59) at −0.85 eV."]}, "run_times": {"this_property": ["Our DFT code, r²SCAN single point with density of states (6 atoms, 900 k-points, 5,508-point k-mesh for the density of states): 20 s on 16 vCPUs (AMD EPYC)."]}}